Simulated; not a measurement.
{"formula": "HgBeSe2", "space_group": "Pna2_1", "property": "point defect", "of": {"defect": "N on Se's site", "site": ["Se", "4a", 0.0536, 0.5962, 0.6653]}, "method": {"name": "HSE06 supercell at one k-point, with the atoms held where r²SCAN left them after a search in PBEsol, and corrected for its size", "program": "VASP 6.6.1, with our DFT code for the band gap and the permittivities, and pydefect 0.10.1 for the correction"}, "notes": ["Only the nearest neighbours are listed, so longer bonds may be left out.", "The remaining notes are on the crystal's structure and ground state.", "The gap in r²SCAN is typically 20 to 30% too narrow, by our tests.", "With spin–orbit coupling a gap in r²SCAN is usually too narrow, so it needn't be nearer the real one than the gap without."], "values": {"host_band_gap_eV": 1.92, "stable_charges": [1, -1], "transition_levels": [{"charges": "+1/-1", "above_valence_band_eV": 0.38, "below_conduction_band_eV": 1.54}]}, "structure": {"cell": {"a": 6.797, "b": 8.027, "c": 6.567}, "sites": [["Hg", "4a", 0.0879, 0.1249, 0], ["Be", "4a", 0.0712, 0.6256, 0.0068], ["Se", "4a", 0.0536, 0.5962, 0.6653], ["Se", "4a", 0.1103, 0.1527, 0.5978]], "relaxed_in": "r²SCAN", "starting_structure": "a calculated one from the Alexandria database"}, "ground_state": {"method": "r²SCAN", "program": "our DFT code", "energy_above_hull_meV_per_atom": 30, "magnetic_order": "none"}, "notes_on_the_results": {"notes": ["Charges from +1 to −1 were calculated, in a supercell of 48 atoms whose images lie 9.5 Å apart. There, at one mean-value k-point, away from Γ, VASP relaxed ten defect structures with PBEsol, and then, with r²SCAN, the best at each charge that the defect held. A relaxation stops, often at its first step in the second functional, once it is predicted to gain under 4 meV more in the first or 8 meV in the second, and that gain is counted. One that runs out of steps may have up to 50 meV left. The size correction (after Kumagai and Oba) uses a static permittivity of 13.3 to 14.6 by axis. Of two sites it is on the one that is lowest at a charge of −1, by 0.06 eV in PBEsol. Its other charges were started only there, and on another site its levels may differ.", "VASP then ran HSE06 on four of the defect's structures and on the perfect cell, with the atoms held. Those are the states that were stable in r²SCAN or might become so, and the hybrid hasn't tested any other charge. The valence-band top is the perfect cell's highest level, moved by r²SCAN's step from its k-point to the true top, and the gap of 1.9 eV is HSE06's by our DFT code. These values leave out spin–orbit coupling, which narrows the ground state's gap by 0.10 eV.", "As the Fermi level rises through the gap, the defect's charge goes from +1 to −1. (+1/−1) lies 0.38 eV above the valence-band top and 1.54 eV below the conduction-band bottom. It takes more than one electron at once (negative U), and there the charge 0 lies 0.34 eV higher by a hydrogen-like estimate.", "Counting from the valence-band top, the study from r²SCAN's energies, in the same gap, has (+1/−1) at 0.24 eV.", "At a charge of −1, it has 2 Be at 1.64 Å and 2 Hg at 2.27 Å, where Se had 2 Be at 2.23 to 2.26 Å and 2 Hg at 2.67 Å. At a charge of +1, it has 2 Be at 1.67 to 1.69 Å, 1 Se at 2.00 Å and 1 Hg at 2.34 Å, where Se had 2 Be at 2.23 to 2.26 Å and 2 Hg at 2.67 Å (of which 1 Hg is now 4.17 Å away), and lies 0.9 Å off the site, and one Se atom has moved 0.9 Å towards the defect's site."], "on_the_method": {"known_error": "Only two deep acceptors' levels were checked, which were 0.06 and 0.13 eV deeper than measured."}}, "run_times": {"this_property": ["Our DFT code, r²SCAN single point (16 atoms, 36 k-points): 16 s on 4 vCPUs (AMD EPYC).", "Our DFT code, HSE06 single point (16 atoms, 54 k-points): 5.3 min on 16 vCPUs (Intel Xeon).", "Our DFT code, r²SCAN single point with band energies (16 atoms, 54 k-points, bands at 4 k-points): 27 s on 4 vCPUs (AMD EPYC).", "Our DFT code, r²SCAN DFPT Γ-point phonons, permittivity and Born charges with their ground state (16 atoms, 72 k-points, further k-points of its own for the field's response): 3.0 min on 16 vCPUs (AMD EPYC).", "pydefect, finite-size charge corrections, 16 runs: 2 to 3 s each on 4 vCPUs (AMD EPYC), summing to 43 s.", "Its runs, timed or not, include those on the perfect crystal, and the semilocal search for the defect's structures."]}}